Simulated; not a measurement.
{"title": "Electromigration barriers: the Ru adatom on RuSi(210)", "crystal": {"formula": "RuSi", "structure": "CsCl type", "space group": "Pm-3m (221)", "r²SCAN conventional cell's edges in Å, and its angles": [2.914, 2.914, 2.914, 90.0, 90.0, 90.0]}, "face": "An ideal cut, bare and relaxed, with no search for a reconstruction or segregation. It has Si outermost. Of this plane's 2 ideal cuts it's the lowest in r²SCAN, at the exact composition. Those cuts are all between whole layers. A face with only part of its top layer wasn't among them, and can be lower.", "method": "Plane-wave PAW DFT, in a periodic slab of 84 atoms, 8.4 Å thick, with its lowest layers held, about 15 Å of vacuum and a dipole correction, at the perfect crystal's lattice at 0 K, with no spin–orbit coupling or zero-point energy. The learned potential PET-MAD proposed the starting structures, and gives none of the values. Structures and vibrations are r²SCAN's, without spin, with 0.25 eV of Gaussian smearing and k-points about 0.24 Å⁻¹ apart. Energies are single points on an interpolated mesh that is twice as fine, extrapolated from 0.15 eV of smearing to none, each with a search for lower electronic and magnetic states at 0.29 Å⁻¹. PBEsol and RPBE take those structures, scaled to their own volumes of the crystal. The smooth cutoff's middle is 450 eV in r²SCAN and 360 eV in the others.", "lab_check": "This method missed its lab check. The main method differed from 11 measured barriers of a metal's own adatom, on faces of Al, Cu, Ir, Rh and W, by 22% on average (9 too high), and gave no value for 1 more. Our limit for passing is 20%. Vacancies, formation energies and compounds' faces are unchecked.", "our_tests": "In r²SCAN, on pure metals, larger slabs moved 47 defects' easiest barriers on average by 5% of their mean size (0.29 eV at most, and 8 by over 10%), their formation energies by 10% (0.22 eV, and 22), and 39 activation energies by 4% (0.28 eV, and 7). Denser k-points moved barriers and activation energies by under 1% on average, and δD's prefactor by up to twofold. Compounds' faces weren't tested so. A search can miss a lower form or route. ", "about": "As this defect travels it carries 1 Ru atom with it. A migration barrier is the highest saddle of the lowest route found on which the defect advances without end, over the lowest form that has the same atoms, which needn't lie on that route. How much it carries depends on its number too, so the activation energy adds its formation energy, with atoms taken from or given to the bulk. That is an effective energy at 300 °C, with the chemical potentials that the bulk's single defects set at the exact composition. δD is its number per area in equilibrium, with its vibrations' entropy, times its diffusion coefficient and an atom's volume, on a terrace with no steps or thermal expansion. Neither δD nor the activation energy is given where it forms for under 0.15 eV in this slab, since a face with so cheap a defect wouldn't stay as it was cut. Rates are from classical harmonic transition-state theory, with the forms in equilibrium with each other, and are poor for barriers under about 0.15 eV. All methods use r²SCAN's vibrations of all the free atoms, in which any mode under 0.8 THz counts as that, but for a saddle's unstable one. Diffusion is that of a walk on the listed hops. A hop with no prefactor of its own takes that of r²SCAN's limiting one, and a form with no vibrations of its own takes the entropy of r²SCAN's lowest. The walk's count of parallel paths can be threefold off. The temperatures stand for a working chip, an accelerated test and the hottest step in making its wiring, at zero pressure. The current's force isn't calculated here. Lengths are in Å, volumes in Å³, charges in e and moments in μB. Bader charges are rough, and are left out where the program found their basins unstable.", "search": {"about": "The potential tried the extra atom's hops, alone and in exchange with a neighbour. The defect could have at most two further misplaced atoms or empty sites, within about 5 Å, and no deeper than 1.6 Å. That width left out its displaced neighbours. It sought no saddle over 7 eV. r²SCAN screened the likely hops by single points, and refined the lowest routes by climbing-image elastic bands.", "on the potential": {"forms": 16, "elastic bands": 240}, "in r²SCAN": {"single points": 25, "relaxations": 5, "elastic bands": 7}}, "supercell": [[8.7413, -6.5153, 0.0], [8.7413, 6.5153, 0.0], [0.0, 0.0, 23.0]], "top layers of the clean face, in r²SCAN": {"Si": {"mean Bader charge": 0.57}, "Ru": {"mean Bader charge": -0.89}}, "forms, with energies over each method's lowest": [{"form": 1, "energy, eV": {"r²SCAN": 0.0, "PBEsol": 0.0, "RPBE": 0.0}, "in r²SCAN": {"parts": [{"part": "Ru adatom", "height over the top": 0.6, "straight beneath": "Ru, 6.4 down", "neighbours": {"Si": "4 at 2.37", "Ru": "1 at 2.80, 1 at 2.95"}, "Bader charge": -0.91}], "structure": {"elements, in order": "Si18Ru18Si24Ru25", "positions": [[10.1981, -1.9546, 7.1515], [10.1981, -4.5607, 8.4546], [10.1981, -0.6515, 9.7577], [13.1119, -1.9546, 7.1515], [4.3706, 1.9546, 8.4546], [13.1119, -0.6515, 9.7577], [7.2844, 4.5607, 7.1515], [7.2844, 1.9546, 8.4546], [16.0256, -0.6515, 9.7577], [10.1981, 4.5607, 7.1515], [10.1981, 1.9546, 8.4546], [1.4569, -0.6515, 9.7577], [4.3706, -1.9546, 7.1515], [13.1119, 1.9546, 8.4546], [4.3706, -0.6515, 9.7577], [7.2844, -1.9546, 7.1515], [7.2844, -4.5607, 8.4546], [7.2844, -0.6515, 9.7577], [8.7413, -3.9092, 6.5], [0.0, 0.0, 7.8031], [8.7413, -2.6061, 9.1061], [11.655, -3.9092, 6.5], [2.9138, 0.0, 7.8031], [11.655, -2.6061, 9.1061], [5.8275, 2.6061, 6.5], [5.8275, 0.0, 7.8031], [5.8275, 3.9092, 9.1061], [8.7413, 2.6061, 6.5], [8.7413, 0.0, 7.8031], [8.7413, 3.9092, 9.1061], [11.655, 2.6061, 6.5], [11.655, 0.0, 7.8031], [11.655, 3.9092, 9.1061], [5.8275, -3.9092, 6.5], [14.5688, 0.0, 7.8031], [5.8275, -2.6061, 9.1061], [10.1906, -3.2251, 11.0311], [1.4662, 0.6756, 12.3588], [10.119, -1.9922, 13.8331], [10.2744, -4.5768, 14.8678], [13.1194, -3.2249, 11.0312], [4.361, 0.6755, 12.3588], [13.1908, -1.9919, 13.8322], [4.294, 1.9377, 14.868], [7.2922, 3.2869, 11.0626], [7.2796, 0.6542, 12.3753], [7.3122, 4.6293, 13.7178], [7.2509, 1.7997, 14.8593], [10.1987, 3.2765, 11.0737], [10.2063, 0.6272, 12.3936], [10.1955, 4.6312, 13.7252], [10.2085, 1.7535, 14.8518], [4.3699, -3.2388, 11.0738], [13.1035, 0.6274, 12.3935], [4.3726, -1.8842, 13.7251], [13.1011, 1.7535, 14.8521], [7.2766, -3.2284, 11.0625], [16.0304, 0.6542, 12.3751], [7.2566, -1.8861, 13.7178], [7.3177, -4.7154, 14.8591], [8.7328, -5.189, 10.4497], [8.7327, -1.2879, 11.6574], [8.7281, -3.8006, 13.0348], [8.7748, 6.5723, 14.1976], [2.9137, 1.2976, 10.4013], [11.655, -1.2778, 11.6498], [11.6551, -3.8587, 12.8973], [2.9134, 0.0285, 14.1765], [5.8359, 1.3265, 10.45], [14.5775, -1.288, 11.6575], [5.8407, 2.7149, 13.0354], [5.7936, 0.0567, 14.1976], [8.7469, 1.3499, 10.4848], [8.75, 5.2173, 11.6718], [8.7512, 2.7292, 13.1228], [8.7164, -0.0058, 14.1948], [11.655, 1.3571, 10.476], [2.9138, -1.3186, 11.6684], [11.6549, 2.7007, 13.1153], [11.6549, -0.0587, 14.236], [14.5631, 1.35, 10.4849], [5.8188, -1.2981, 11.6718], [5.8175, -3.786, 13.1229], [14.5933, -0.0056, 14.1945], [2.9144, 3.7722, 15.4622]]}}}, {"form": 2, "energy, eV": {"r²SCAN": 1.24, "PBEsol": 1.21, "RPBE": 1.11}, "in r²SCAN": {"parts": [{"part": "Ru on Si's site", "site's depth under the top": 0.0, "moment": 0.39}, {"part": "Si adatom", "height over the top": 1.23, "straight beneath": "no atom", "neighbours": {"Ru": "3 at 2.38"}}], "the parts' distances from each other, from an antisite's lattice site": [2.3], "other atoms far off any site, with that distance": [["Si", 0.68]]}}, {"form": 3, "energy, eV": {"r²SCAN": 1.92, "PBEsol": 2.04, "RPBE": 1.66}, "in r²SCAN": {"parts": [{"part": "Ru adatom", "height over the top": 1.64, "straight beneath": "Ru, 6.1 down", "neighbours": {"Si": "2 at 2.20", "Ru": "1 at 2.72"}}]}}, {"form": 4, "energy, eV": {"r²SCAN": 1.97, "PBEsol": 2.41, "RPBE": 1.91}, "in r²SCAN": {"parts": [{"part": "Si vacancy", "site's depth under the top": 0.0}, {"part": "Si adatom", "height over the top": 1.17, "straight beneath": "no atom", "neighbours": {"Ru": "1 at 2.25, 1 at 2.34, 1 at 2.42"}}, {"part": "Ru adatom", "height over the top": 1.71, "straight beneath": "no atom", "neighbours": {"Si": "1 at 2.25, 1 at 2.29, 1 at 2.44", "Ru": "1 at 2.69"}}], "the parts' distances from each other": [1.98, 3.4, 2.25], "other atoms far off any site, with that distance": [["Si", 1.54]]}}], "hops, with energies likewise": [{"hop": 1, "from form": 1, "to form": 2, "moves": ["Si goes 2.43 Å, from Si's site to off the sites", "Ru goes 2.27 Å, from off the sites to Si's site"], "saddle, eV": {"r²SCAN": 1.28, "PBEsol": 1.34, "RPBE": 1.16}, "r²SCAN Vineyard prefactor from form 1, THz": 8.1}, {"hop": 2, "from form": 1, "to form": 1, "moves": ["Ru goes 2.91 Å"], "saddle, eV": {"r²SCAN": 1.76, "PBEsol": 1.72, "RPBE": 1.58}}, {"hop": 3, "from form": 1, "to form": 3, "moves": ["Ru goes 2.58 Å"], "saddle, eV": {"r²SCAN": 1.93, "PBEsol": 2.11, "RPBE": 1.72}}, {"hop": 4, "from form": 3, "to form": 4, "moves": ["Si goes 2.03 Å, from Si's site to off the sites", "Ru goes 1.59 Å", "Si goes 1.57 Å, from Si's site to off the sites"], "saddle, eV": {"r²SCAN": 2.43, "PBEsol": 2.69, "RPBE": 2.23}}, {"hop": 5, "from form": 4, "to form": 1, "moves": ["Ru goes 3.66 Å", "Si goes 2.0 Å, from off the sites to Si's site", "Si goes 1.44 Å, from off the sites to Si's site"], "saddle, eV": {"r²SCAN": 3.35, "PBEsol": 3.46, "RPBE": 3.09}, "r²SCAN Vineyard prefactor from form 1, THz": 92.0, "note": "To within 0.15 Å, its saddle is also that of this hop in another orientation, and they share its rate in the diffusion."}], "directions": {"along [001]": {"the hops in one period of r²SCAN's route, each in some orientation and sense": [1, 1], "limiting hop": {"r²SCAN": 1, "PBEsol": 1, "RPBE": 1}, "migration barrier, eV": {"r²SCAN": 1.28, "PBEsol": 1.34, "RPBE": 1.16, "spread": "0.18 eV, or 15% of their mean size"}, "activation energy, with its formation, eV": {"r²SCAN": 2.39, "PBEsol": 2.39, "RPBE": 2.08, "spread": "0.31 eV, or 14% of their mean size"}, "rates": {"r²SCAN unstable mode, i THz": 2.0, "r²SCAN Vineyard prefactor from form 1, in the fixed cell, THz": 8.1, "log10 of the passages over one such saddle each way, per second, over the number of defects in the lowest form": {"100 °C": {"r²SCAN": -4.4, "PBEsol": -5.2, "RPBE": -2.7, "spread": 2.5}, "300 °C": {"r²SCAN": 1.7, "PBEsol": 1.1, "RPBE": 2.7, "spread": 1.6}, "400 °C": {"r²SCAN": 3.3, "PBEsol": 2.9, "RPBE": 4.2, "spread": 1.3}}}, "log10 of the defect's own diffusion coefficient at 300 °C, in cm²/s": {"r²SCAN": -13.7, "PBEsol": -14.3, "RPBE": -12.6}, "log10 of δD, in cm³/s": {"100 °C": {"r²SCAN": -41.7, "PBEsol": -41.7, "RPBE": -37.5, "spread": 4.2}, "300 °C": {"r²SCAN": -30.4, "PBEsol": -30.4, "RPBE": -27.7, "spread": 2.7}, "400 °C": {"r²SCAN": -27.3, "PBEsol": -27.3, "RPBE": -24.9, "spread": 2.4}}, "limiting saddle, in r²SCAN": {"moving atoms": [{"element": "Si", "off the straight line": 0.15, "neighbours": {"Ru": "1 at 2.30, 2 at 2.37"}, "Bader charge": 0.58}, {"element": "Ru", "off the straight line": 0.31, "neighbours": {"Si": "1 at 2.30, 1 at 2.34, 1 at 2.49", "Ru": "1 at 2.74, 1 at 2.76"}, "Bader charge": -0.47}], "structure": {"elements, in order": "Si18Ru18Si24Ru25", "positions": [[10.1981, -1.9546, 7.1515], [10.1981, -4.5607, 8.4546], [10.1981, -0.6515, 9.7577], [13.1119, -1.9546, 7.1515], [4.3706, 1.9546, 8.4546], [13.1119, -0.6515, 9.7577], [7.2844, 4.5607, 7.1515], [7.2844, 1.9546, 8.4546], [16.0256, -0.6515, 9.7577], [10.1981, 4.5607, 7.1515], [10.1981, 1.9546, 8.4546], [1.4569, -0.6515, 9.7577], [4.3706, -1.9546, 7.1515], [13.1119, 1.9546, 8.4546], [4.3706, -0.6515, 9.7577], [7.2844, -1.9546, 7.1515], [7.2844, -4.5607, 8.4546], [7.2844, -0.6515, 9.7577], [8.7413, -3.9092, 6.5], [0.0, 0.0, 7.8031], [8.7413, -2.6061, 9.1061], [11.655, -3.9092, 6.5], [2.9138, 0.0, 7.8031], [11.655, -2.6061, 9.1061], [5.8275, 2.6061, 6.5], [5.8275, 0.0, 7.8031], [5.8275, 3.9092, 9.1061], [8.7413, 2.6061, 6.5], [8.7413, 0.0, 7.8031], [8.7413, 3.9092, 9.1061], [11.655, 2.6061, 6.5], [11.655, 0.0, 7.8031], [11.655, 3.9092, 9.1061], [5.8275, -3.9092, 6.5], [14.5688, 0.0, 7.8031], [5.8275, -2.6061, 9.1061], [10.1958, -3.209, 11.0377], [1.4362, 0.6863, 12.3825], [10.3043, -2.1477, 14.1935], [10.2617, -6.4421, 16.1057], [13.1182, -3.2329, 11.0564], [4.3963, 0.6933, 12.3565], [13.0702, -1.9389, 13.6665], [4.1861, 1.8752, 14.9127], [7.2772, 3.2852, 11.0902], [7.2881, 0.6528, 12.3946], [7.334, 4.639, 13.7573], [7.3081, 1.7378, 14.8919], [10.2022, 3.271, 11.0613], [10.2004, 0.5984, 12.3815], [10.2162, 4.5901, 13.6378], [10.1953, 1.736, 14.8458], [4.373, -3.2323, 11.0647], [13.101, 0.6428, 12.3793], [4.3513, -1.8798, 13.7295], [13.086, 1.7369, 14.8999], [7.3042, -3.2331, 11.1049], [16.0029, 0.6768, 12.3665], [7.2601, -1.8928, 13.6772], [7.3508, -4.7222, 14.7734], [8.7325, -5.1844, 10.4569], [8.7188, -1.271, 11.6188], [8.7885, -3.8028, 13.0404], [8.7872, 6.5204, 14.2565], [2.9196, 1.2962, 10.388], [11.678, -1.2754, 11.6189], [11.643, -3.8731, 12.8963], [2.8668, -0.0274, 14.1505], [5.8385, 1.3511, 10.4871], [14.5882, -1.296, 11.6639], [5.8195, 2.7538, 13.1553], [5.8002, 0.0572, 14.2029], [8.7421, 1.366, 10.4854], [8.7411, 5.2186, 11.6922], [8.7398, 2.7023, 13.1318], [8.7552, -0.0849, 14.1954], [11.6533, 1.354, 10.4703], [2.9166, -1.3302, 11.6602], [11.6647, 2.6757, 13.1177], [11.6426, -0.08, 14.1979], [14.5669, 1.3514, 10.4833], [5.8156, -1.2943, 11.6718], [5.8237, -3.7786, 13.1252], [14.5636, 0.0049, 14.1933], [1.9306, 2.2314, 15.427]]}}}, "across [001]": {"the hops in one period of r²SCAN's route, each in some orientation and sense": [5, 3, 4], "limiting hop": {"r²SCAN": 5, "PBEsol": 5, "RPBE": 5}, "migration barrier, eV": {"r²SCAN": 3.35, "PBEsol": 3.46, "RPBE": 3.09, "spread": "0.37 eV, or 11% of their mean size"}, "activation energy, with its formation, eV": {"r²SCAN": 4.47, "PBEsol": 4.51, "RPBE": 4.01, "spread": "0.50 eV, or 12% of their mean size"}, "rates": {"r²SCAN unstable mode, i THz": 2.7, "r²SCAN Vineyard prefactor from form 1, in the fixed cell, THz": 92.0, "log10 of the passages over one such saddle each way, per second, over the number of defects in the lowest form": {"100 °C": {"r²SCAN": -31.3, "PBEsol": -32.7, "RPBE": -27.7, "spread": 5.0}, "300 °C": {"r²SCAN": -15.5, "PBEsol": -16.4, "RPBE": -13.2, "spread": 3.2}, "400 °C": {"r²SCAN": -11.1, "PBEsol": -11.9, "RPBE": -9.2, "spread": 2.7}}}, "log10 of the defect's own diffusion coefficient at 300 °C, in cm²/s": {"r²SCAN": -29.9, "PBEsol": -30.8, "RPBE": -27.6}, "log10 of δD, in cm³/s": {"100 °C": {"r²SCAN": -67.7, "PBEsol": -68.2, "RPBE": -61.5, "spread": 6.7}, "300 °C": {"r²SCAN": -46.6, "PBEsol": -47.0, "RPBE": -42.6, "spread": 4.4}, "400 °C": {"r²SCAN": -40.8, "PBEsol": -41.1, "RPBE": -37.3, "spread": 3.8}}, "limiting saddle, in r²SCAN": {"moving atoms": [{"element": "Ru", "off the straight line": 0.41, "neighbours": {"Si": "1 at 2.19", "Ru": "2 at 2.50"}, "Bader charge": -0.44, "moment": 1.65}, {"element": "Si", "off the straight line": 0.09, "neighbours": {"Ru": "1 at 2.37, 1 at 2.42, 1 at 2.46, 1 at 2.49", "Si": "1 at 2.72, 1 at 2.87, 1 at 2.97"}, "Bader charge": 0.55, "moment": -0.16}, {"element": "Si", "off the straight line": 0.3, "neighbours": {"Ru": "1 at 2.19, 2 at 2.39, 2 at 2.65", "Si": "1 at 2.57"}, "Bader charge": 1.11}], "structure": {"elements, in order": "Si18Ru18Si24Ru25", "positions": [[10.1981, -1.9546, 7.1515], [10.1981, -4.5607, 8.4546], [10.1981, -0.6515, 9.7577], [13.1119, -1.9546, 7.1515], [4.3706, 1.9546, 8.4546], [13.1119, -0.6515, 9.7577], [7.2844, 4.5607, 7.1515], [7.2844, 1.9546, 8.4546], [16.0256, -0.6515, 9.7577], [10.1981, 4.5607, 7.1515], [10.1981, 1.9546, 8.4546], [1.4569, -0.6515, 9.7577], [4.3706, -1.9546, 7.1515], [13.1119, 1.9546, 8.4546], [4.3706, -0.6515, 9.7577], [7.2844, -1.9546, 7.1515], [7.2844, -4.5607, 8.4546], [7.2844, -0.6515, 9.7577], [8.7413, -3.9092, 6.5], [0.0, 0.0, 7.8031], [8.7413, -2.6061, 9.1061], [11.655, -3.9092, 6.5], [2.9138, 0.0, 7.8031], [11.655, -2.6061, 9.1061], [5.8275, 2.6061, 6.5], [5.8275, 0.0, 7.8031], [5.8275, 3.9092, 9.1061], [8.7413, 2.6061, 6.5], [8.7413, 0.0, 7.8031], [8.7413, 3.9092, 9.1061], [11.655, 2.6061, 6.5], [11.655, 0.0, 7.8031], [11.655, 3.9092, 9.1061], [5.8275, -3.9092, 6.5], [14.5688, 0.0, 7.8031], [5.8275, -2.6061, 9.1061], [10.1981, -3.249, 11.0515], [1.4569, 0.6389, 12.3961], [10.1982, -1.9311, 13.746], [10.1983, -4.5872, 14.9902], [13.1058, -3.2425, 11.0593], [4.3796, 0.663, 12.3667], [13.0796, -1.9116, 13.7043], [4.3151, 1.7523, 14.862], [7.2844, 3.2804, 11.0566], [7.2827, 0.6363, 12.3714], [7.315, 4.6091, 13.6692], [7.2852, 1.7741, 14.8431], [10.1981, 3.291, 11.0542], [10.1982, 0.6513, 12.3699], [10.1982, 4.2611, 14.0646], [10.1982, 1.8511, 14.9474], [4.3707, -3.235, 11.0566], [13.1137, 0.6363, 12.3714], [4.3402, -1.9063, 13.6692], [13.1112, 1.774, 14.843], [7.2905, -3.2425, 11.0593], [16.0168, 0.6629, 12.3668], [7.3167, -1.9116, 13.7042], [7.34, -4.7632, 14.862], [8.742, -5.1766, 10.4472], [8.745, -1.3211, 11.6727], [8.7466, -3.8495, 13.0637], [8.7991, 6.4939, 14.2974], [2.913, 1.3387, 10.4472], [11.6513, -1.3211, 11.6727], [11.6498, -3.8495, 13.0636], [2.856, -0.0214, 14.2974], [5.8266, 1.3388, 10.4808], [14.5608, -1.3127, 11.6642], [5.8114, 2.7115, 13.1136], [5.8122, -0.0202, 14.18], [8.7388, 1.3189, 10.4539], [8.7301, 5.2502, 11.6745], [8.7231, 2.6907, 13.0302], [8.7488, 0.0087, 14.1893], [11.6575, 1.3189, 10.4539], [2.925, -1.2651, 11.6745], [11.6732, 2.6906, 13.03], [11.6476, 0.0086, 14.1893], [14.5697, 1.3387, 10.4808], [5.8355, -1.3126, 11.6642], [5.8437, -3.8039, 13.1135], [14.5841, -0.0202, 14.18], [1.4572, -1.2107, 15.9912]]}}}}, "for reference, copper's adatom on (111), calculated alike": {"migration barrier, eV": {"r²SCAN": 0.05, "PBEsol": 0.05, "RPBE": 0.05}, "activation energy, with its formation, eV": {"r²SCAN": 0.94, "PBEsol": 0.99, "RPBE": 0.75}}, "doubts": ["In r²SCAN the Ru vacancy on (210) forms for under 0.15 eV, so in equilibrium this face wouldn't stay as it was cut.", "Some of these results are doubtful; see the notes after them."], "notes_on_the_results": {"doubts": ["The potential's search left paths untried or unsettled that might be lower across [001].", "The search found other magnetic states, lower by up to 0.26 eV in r²SCAN, 0.02 eV in PBEsol and 0.07 eV in RPBE. Their energies are used, but their structures weren't relaxed again. r²SCAN tends to overstate metals' magnetism.", "In r²SCAN the Si adatom on (210) forms for under 0.15 eV, so in equilibrium this face wouldn't stay as it was cut."]}, "run_times": ["r²SCAN relaxation of the crystal, and its stresses in each functional, in the DFT code (2 atoms): 18 s on 16 vCPUs (AMD EPYC).", "r²SCAN relaxation of the clean face in the DFT code (14 atoms): 17 s on 16 vCPUs (Intel Xeon).", "r²SCAN relaxation (84 atoms): 52 s on 16 vCPUs (Intel Xeon).", "r²SCAN single point, with a search for lower electronic states, in the DFT code (84 atoms): 1,819 s on 16 vCPUs (Intel Xeon).", "PBEsol single point, with a search for lower electronic states, in the DFT code, 10 runs (84 to 85 atoms): 14 to 29 s each on one H100.", "RPBE single point, with a search for lower electronic states, in the DFT code, 10 runs (84 to 85 atoms): 15 to 26 s each on one H100.", "r²SCAN vibrations in the DFT code (84 atoms): 52 s on one H100.", "search for forms and paths on a learned potential (85 atoms): 3,373 s on 16 vCPUs (AMD EPYC).", "r²SCAN single points on proposed structures in the DFT code, 5 runs (85 atoms): 39 to 352 s each on 16 vCPUs (AMD EPYC, Intel Xeon).", "r²SCAN relaxation, 5 runs (85 atoms): 11 to 14 s each on one H100.", "r²SCAN climbing-image elastic band in the DFT code, 7 runs (85 atoms): 30 to 98 s each on one H100.", "r²SCAN single point, with a search for lower electronic states, in the DFT code, 9 runs (85 atoms): 25 to 48 s each on one H100.", "r²SCAN vibrations, for some of the atoms, in the DFT code, 8 runs (85 atoms): 91 to 135 s each on one H100."]}